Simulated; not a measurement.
{"formula": "SrMg2Ga2N4", "space_group": "Cm", "property": "lattice thermal conductivity", "of": {"temperature_K": 300}, "method": {"name": "the phonons' Boltzmann equation with three-phonon, four-phonon and isotope scattering, and wave-like tunnelling between branches, on forces from r²SCAN", "program": "The DFT code, phono3py 4.13 and FourPhonon 1.3, with our own scripts for the force constants", "known_error": "In our test of r²SCAN near 300 K on 44 crystals that are bonded in three dimensions, it lay typically 13% above single crystals' measured values and 50% above polycrystals', and one in ten was off by a factor of 2."}, "notes": ["The crystal is taken as perfectly ordered, and any mixing of its elements on one kind of site, as in a solid solution, would usually lower the conductivity, and greatly if their masses differ widely.", "The conductivity is a mean over directions, for the perfect lattice as it is at 0 K, whether or not that survives to this temperature.", "The force constants were fitted to the forces in 158 randomly displaced supercells, with Born charges found by perturbation theory with r²SCAN.", "The strongest bonds set the cubic forces' share, which says little of a loosely held atom.", "The carriers' medians are weighted by the heat that each mode carries, and that of the free path needn't be the product of the other two. These medians follow whichever modes still carry the heat, so more scattering can raise them.", "Branches are counted from the lowest at each wavevector.", "The phonons' mesh has 1,050 wavevectors, and a listed mode's share of the heat is that of all its equivalent wavevectors together. The modes nearest Γ also stand for the longer waves that the mesh misses, so their shares, and those of the lowest frequencies, depend on the mesh.", "Tunnelling between branches is in the conductivity, and is left out of the shares of the heat and of the medians.", "An element's sites are numbered in the order in which the structure lists them.", "Wavevectors q are in the reciprocal axes of the conventional cell.", "The remaining notes are on the crystal's structure and ground state.", "The gap in r²SCAN is typically 20 to 30% too narrow, by our tests."], "structure": {"cell": {"a": 11.745, "b": 3.339, "c": 8.31, "beta": 134.86}, "sites": [["Sr", "2a", 0, 0, 0], ["Mg", "2a", 0.1823, 0, 0.5488], ["Mg", "2a", 0.6424, 0, 0.8178], ["Ga", "2a", 0.3727, 0, 0.1779], ["Ga", "2a", 0.8181, 0, 0.4563], ["N", "2a", 0.2605, 0, 0.8577], ["N", "2a", 0.4048, 0, 0.6373], ["N", "2a", 0.5976, 0, 0.3474], ["N", "2a", 0.785, 0, 0.1925]], "relaxed_in": "r²SCAN", "starting_structure": "a calculated one from the Materials Project"}, "values": {"conductivity_W_per_m_K": 8.9, "conductivity_by_axis_W_per_m_K": {"a": 7.2, "b": 13, "c": 6.9}, "principal_conductivities_W_per_m_K": [6.5, 7.2, 13], "isotopically_pure_conductivity_W_per_m_K": 9.0, "conductivity_in_100_nm_grains_W_per_m_K": 5.6, "conductivity_by_axis_within_one_100_nm_grain_W_per_m_K": {"a": 3.9, "b": 9.1, "c": 3.7}, "frequency_below_which_heat_is_carried_in_100_nm_grains_cm-1": {"50%": 106, "90%": 307}, "percent_of_heat_by_the_lowest_three_branches_in_100_nm_grains": 54, "lattice_thermal_diffusivity_mm2_per_s": 3.6, "isochoric_heat_capacity_MJ_per_m3_K": 2.46, "heat_carriers": {"median_free_path_nm": 45, "median_speed_km_per_s": 3.4, "median_lifetime_ps": 13, "percent_of_heat_capacity_that_carries_half_the_heat": 0.81}, "frequency_below_which_heat_is_carried_cm-1": {"50%": 72, "90%": 264}, "percent_of_heat_by_frequency_cm-1": {"0 to 50": 31, "50 to 100": 35, "100 to 150": 13, "150 to 200": 9, "200 to 250": 2, "250 to 300": 4, "300 to 350": 3, "over 350": 4}, "percent_of_heat_by_branch": {"1": 19, "2": 27, "3": 24, "4": 4, "5": 4, "6": 5, "7 to 27": 17}, "modes_that_carry_the_most_heat": [{"branch": 3, "at": "q = (1/5, 0, −1/7)", "equivalent_wavevectors": 2, "frequency_cm-1": 43, "speed_km_per_s": 6.9, "lifetime_ps": 63, "percent_of_heat": 3.7}, {"branch": 3, "at": "q = (0, 1/15, 0)", "equivalent_wavevectors": 2, "frequency_cm-1": 49, "speed_km_per_s": 7.1, "lifetime_ps": 51, "percent_of_heat": 3.7}, {"branch": 2, "at": "q = (1/5, 1/15, −1/7)", "equivalent_wavevectors": 4, "frequency_cm-1": 40, "speed_km_per_s": 4.1, "lifetime_ps": 66, "percent_of_heat": 2.7}, {"branch": 3, "at": "q = (1/5, 1/15, −1/7)", "equivalent_wavevectors": 4, "frequency_cm-1": 62, "speed_km_per_s": 6.3, "lifetime_ps": 26, "percent_of_heat": 2.5}, {"branch": 3, "at": "q = (1/5, 0, 0)", "equivalent_wavevectors": 2, "frequency_cm-1": 56, "speed_km_per_s": 6.7, "lifetime_ps": 30, "percent_of_heat": 2.1}, {"branch": 2, "at": "q = (1/5, 0, −1/7)", "equivalent_wavevectors": 2, "frequency_cm-1": 24, "speed_km_per_s": 3.7, "lifetime_ps": 110, "percent_of_heat": 1.9}, {"branch": 2, "at": "q = (1/5, 1/15, 0)", "equivalent_wavevectors": 4, "frequency_cm-1": 44, "speed_km_per_s": 4.0, "lifetime_ps": 43, "percent_of_heat": 1.8}, {"branch": 1, "at": "q = (0, 1/15, 1/7)", "equivalent_wavevectors": 4, "frequency_cm-1": 41, "speed_km_per_s": 3.9, "lifetime_ps": 43, "percent_of_heat": 1.6}], "heat_capacity_weighted_anharmonic_linewidth_percent_of_frequency": 1.2, "cubic_forces_at_classical_thermal_displacements_percent_of_harmonic": 16, "four_phonon_percent_of_heat_carrying_phonons_scattering": 7, "tunnelling_percent_of_conductivity": 2}, "ground_state": {"method": "r²SCAN", "program": "dft", "energy_above_hull_meV_per_atom": 0, "magnetic_order": "none"}, "notes_on_the_results": {"notes": ["The direction of the lowest principal value lies 2° from the normal to a and b.", "The conductivity would be 8% higher without four-phonon scattering, and 2% lower in the relaxation-time approximation.", "Our own correction for the longest sound waves, which phono3py's mesh samples poorly, gives 14% of the conductivity.", "The grains' walls are taken to scatter every phonon. The conductivity in grains includes 0.18 W/(m K) of tunnelling, which was calculated again with the walls' scattering added to the modes' widths. The values by axis within one grain include tunnelling.", "By the fitted force constants, the lowest optical mode at Γ is 89 cm⁻¹, moving the atoms mostly along b, with 73% of its kinetic energy on Sr and 17% on Ga (10% on Ga2); and the lowest mode of the waves that double the cell, at q = (0, 0, 1/2), is 68 cm⁻¹, moving the atoms mostly along b, with 88% of its kinetic energy on Sr. A mode can be low because its atoms are heavy, so these shares needn't show which atom is held most loosely.", "A separate calculation of its harmonic spectrum, by frozen waves, found no imaginary mode at its own wavevectors."]}, "run_times": {"this_property": ["Drawing of randomly displaced supercells: 2 s on 4 vCPUs (AMD EPYC).", "r²SCAN single point, 160 runs: from 7 s (27 atoms, 2×2×2 k-mesh) to 25 s (45 atoms, 2×2×2 k-mesh) on 4 vCPUs (AMD EPYC), summing to 39 min.", "r²SCAN single point, 2 runs (45 atoms, 12 k-points): 11 s each on 16 vCPUs (AMD EPYC).", "r²SCAN DFPT permittivity and Born charges with their ground state (9 atoms, 144 k-points, further k-points of its own for the field's response): 17 s on 16 vCPUs (AMD EPYC).", "phono3py and FourPhonon, phonon Boltzmann transport with three-phonon scattering and randomly sampled four-phonon processes, after a fit of force constants to given forces (9 atoms, 1,050 three-phonon q-points): 4.5 min on 16 vCPUs (Intel Xeon).", "Together these used 4.0 vCPU-hours."]}}